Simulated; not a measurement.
{"formula": "K3La3PuO8", "space_group": "R-3m", "property": "magnetic ground state among collinear orders", "method": {"name": "r²SCAN", "program": "dft", "known_error": "On compounds of Ce, Yb and the actinides in our tests, it told rightly whether a magnet has a net moment or is an antiferromagnet in 29 of 41, and gave moments to 30 of 43 that have no magnetic order."}, "notes": ["The moments are spins alone, and a site's is that within a sphere whose radius is about 0.4 of its atom's shortest bond.", "A label such as O2 counts that element's sites, in the structure's order.", "The values with spin–orbit coupling rest on a further run, with no atom moved and the spins started along c. All the others leave it out. A small change in an actinide's spin doesn't show that the coupling matters little.", "A partly filled 5f shell has several states in r²SCAN, and a calculation can end in one that is up to 0.1 eV per atom above the lowest, with another gap and another ranking of the magnetic orders.", "The moments on plutonium are the spins alone, without the orbital moment, which opposes the spin and is usually as large or larger. The real moments on plutonium, and their order, may be quite different, or they may vanish.", "r²SCAN puts the filled 5f levels of plutonium too high and the empty ones too low, so the real gap may be much wider than r²SCAN's, as it was by 1.5 to 2 eV in our tests of three dioxides.", "With spin–orbit coupling a gap in r²SCAN is usually too narrow, so it needn't be nearer the real one than the gap without."], "caution": "Some of these results are doubtful; see the notes after them.", "values": {"magnetic_order": "ferromagnetic", "kind_of_order_is_decided_in_this_method": false, "net_moment_μB_per_formula_unit": 4.0, "magnetisation_T": 0.16, "site_moments_μB": {"Pu": 3.56, "O2": -0.02}, "with_spin_orbit": {"sizes_of_spin_moments_μB": {"Pu": 3.39}, "net_spin_moment_μB_per_formula_unit": 3.85}, "without_it_on_the_same_k_points": {"sizes_of_spin_moments_μB": {"Pu": 3.56}, "net_spin_moment_μB_per_formula_unit": 4.0}, "list_of_orders_from_another_structure_or_filling": [{"order": "spins opposed in 2/3 of the Pu–Pu pairs at 7.35 Å and 2/3 at 7.54 Å", "energy_meV_per_magnetic_atom": -36}, {"order": "spins opposed in 2/3 of the Pu–Pu pairs at 7.35 Å and 1/3 at 7.54 Å", "energy_meV_per_magnetic_atom": -36}, {"order": "spins opposed in none of the Pu–Pu pairs at 7.35 Å and all at 7.54 Å", "energy_meV_per_magnetic_atom": -0.1}, {"order": "parallel spins", "energy_meV_per_magnetic_atom": 0}]}, "structure": {"cell": {"a": 7.342, "c": 18.725}, "sites": [["K", "9d", 0.5, 0, 0.5], ["La", "9e", 0.5, 0, 0], ["Pu", "3a", 0, 0, 0], ["O", "6c", 0, 0, 0.27], ["O", "18h", 0.1542, 0.8458, 0.0593]], "relaxed_in": "r²SCAN", "starting_structure": "a calculated one from the Alexandria database"}, "ground_state": {"method": "r²SCAN", "program": "dft", "energy_above_hull_meV_per_atom": 39}, "notes_on_the_results": {"notes": ["By their coarse meshes of k-points, the list's energies can be several meV off.", "The magnetic order is undecided, since the lowest states are too close to rank with confidence. One of them has opposed spins and no net moment, and the values are for another.", "This is the lowest state found from four collinear starts. The list's distances and energies, per Pu, are from rougher runs with fewer k-points, on the structure to which parallel spins first relaxed. With the two compared states relaxed and with the full k-points, the best other state lies 0.4 meV per Pu higher. The gap depends on the order: in r²SCAN and on the same k-points, another state, with opposed spins and no net moment, has a gap that is 0.08 eV wider.", "Parallel spins gain 43 meV per Pu by a distortion that changes the crystal's symmetry, to which an opposed order led, and the comparison allows for that. Much of that gain may come from another filling of the f orbitals, and not from the atoms' moves.", "A distortion to a lower symmetry shifts atoms by up to 0.01 Å, which is averaged out in the structure that is given. Before that averaging, Pu has 6 O (2 at 2.24 and 4 at 2.26 Å).", "The list is from before parallel spins gained 43 meV per Pu, so its differences hold much of that gain, and aren't couplings of the spins.", "A run with spin–orbit coupling can settle in several states, so it was started both afresh and from the saved density of a run without the coupling. The start from the density gives the values with the coupling, since it ended 63 meV per Pu atom below the fresh start, which had a gap of 1.32 eV. These starts can't rule out a still lower state. Each run that read the density was on the DFT code, and its time includes a repeat of the run that saved it."]}}